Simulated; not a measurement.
{"material": "amorphous SiO₂/largely crystalline HfO₂ with an oxide layer of 75% P and 25% Pr", "family": "dipole layers between amorphous silica and largely crystalline hafnia", "design": {"dopant": "P", "codopant": "Pr", "share": 25}, "added_cations_1e14_per_cm2": {"P": 5.44, "Pr": 1.81}, "method": "Learned potentials made this structure. NEP89 quenched the two films, and PET-MAD relaxed them, and then, with every mass set to 25 u, melted the middle of the stack at 5000 K, held it at 3200 K for 4.5 ps, cooled it to 1400 K in 9 ps and then to 100 K, and relaxed it. r²SCAN in our DFT code at 500 eV (PAW, Γ point, dipole correction) then relaxed it for up to 12 steps, towards 0.12 eV/Å. Atoms tagged 0 stayed where the potentials put them, and those tagged 2 moved as one body. The undoped stacks' and crystalline oxides' values were calculated beforehand in our DFT code, with the same PAW files. A threshold shift is the vacuum step of a blank, which is the same stack with a layer of HfO₂, less this stack's. The learned potential is poor for open 4f shells, so it melted La in place of Pr, and only the DFT relaxation tells the two apart. There Pr is trivalent, with its 4f electrons held in the core, so their levels are left out of the gap. In trials with P alone, no chain of bonds joined the silica to the hafnia in 3 of 16 cells. The shift of such a cell is that of two separate faces with the oxide between them, and not of a bonded gate stack.", "check_against_measurements": "This method missed its check: for six elements, differences between mean shifts were 0.32 V off, where 0.25 was allowed and predicting no change gives 0.44. That supports a large change's direction, and not its size. The other quantities are unchecked. No measured shift was compared for P. No measured shift was compared for Pr.", "limits": "There is no silicon channel, gate metal or fixed charge, and the layer was put at the interface by hand. The potentials have no explicit long-range electrostatics. PET-MAD's energies favour large dipoles more than r²SCAN's do, so it probably exaggerates differences between layers. The slab's free faces can set its gap. The melt's height is fixed by an assumed volume for each oxide, which the added thickness mostly repeats.", "note": "This is one small glass. Its step scatters from glass to glass by 0.6 to 1.2 V, depending on the layer, so only the mean of many is a prediction. A state's shares are as our DFT code divides it among the atoms, and another division would give other shares.", "caution": "Some of these results are doubtful; see the notes after them.", "zero_of_the_shifts": "The blank only adds HfO₂ to HfO₂, which should shift nothing, yet its vacuum step lies 0.26 ± 0.05 V from that of the stack with no layer, for an unknown cause. So the zero of these shifts is unsure by about that much, and those from the blank were mostly more negative than the measured ones.", "threshold_shift_of_all_cells_V": {"mean": -0.481, "standard_error": 0.098, "cells": 127, "mean_from_the_stack_with_no_layer": -0.208}, "r2SCAN": {"vacuum_step_hafnia_less_silica_eV": -2.066, "slab_gap_eV": 3.802, "highest_filled_state_shares": {"Si": 0.01, "O": 0.94, "Hf": 0.0, "P": 0.05, "Pr": 0.0}, "lowest_empty_state_shares": {"Si": 0.0, "O": 0.4, "Hf": 0.59, "P": 0.0, "Pr": 0.0}, "threshold_shift_V": -0.239, "largest_force_left_eV_per_angstrom": 0.197, "dopants": {"P": {"effective_coordination_number": 3.87, "oxygen_bond_angstrom": 1.535, "share_of_its_oxygens_on_Si": 0.42, "share_of_its_oxygens_on_Hf": 0.38}, "Pr": {"effective_coordination_number": 5.38, "oxygen_bond_angstrom": 2.406, "share_of_its_oxygens_on_Si": 0.0, "share_of_its_oxygens_on_Hf": 0.85}}, "Si_O_Si_bridges": 41, "oxygens_on_one_Si": 14, "O_O_bonds": 0}, "structure_from_the_learned_potentials": {"cell_angstrom": [10.5, 10.5, 30.0], "elements": "Si O Si Si Si O O Si O O Si O O O O O Si O Si O O O O Si O Si Si O O O O Si O O O Si Si Si O O O Si Si Si Si O Si O O O O O O Si O O Si O O O O O O O O O Si O O Si O O Hf Hf O O O O Hf O Hf O O O O O O O Hf O O O O Hf Hf O O O Hf Hf O O Hf Hf O O O Hf O O O O O O O Hf Hf O Hf O O O O O O O O Hf O Hf O Hf Hf O O Hf O Hf O Hf O Hf Hf O O P O O O P O O O O O O O O O O O P O P Pr P Pr O O P", "tags": "00010100000110000111010101100011010000111011011010101100001101001110101121222121112211121121222212212221221122112221221111221112121121122122111111111111111111111111111111", "positions_angstrom": [[4.517, 4.554, 6.148], [3.075, 4.313, 6.842], [4.161, 9.939, 6.165], [6.073, 10.033, 15.885], [8.043, 7.101, 6.231], [4.452, 0.565, 10.149], [4.951, 3.144, 5.492], [3.866, 0.668, 8.646], [1.1, 3.578, 8.508], [8.564, 9.489, 8.597], [5.426, 1.963, 6.509], [2.84, 6.331, 10.69], [5.72, 4.828, 12.135], [9.339, 2.092, 8.236], [1.422, 2.11, 6.401], [8.844, 5.83, 5.634], [1.598, 0.598, 6.982], [5.955, 8.455, 15.423], [3.801, 10.228, 11.356], [7.779, 9.2, 11.006], [9.036, 8.365, 6.293], [9.711, 3.936, 13.218], [6.899, 2.22, 7.074], [5.363, 4.521, 13.702], [2.257, 0.732, 8.46], [6.435, 5.901, 11.138], [9.073, 9.064, 10.023], [7.51, 6.721, 7.728], [4.508, 1.939, 7.863], [8.569, 0.456, 6.34], [1.649, 3.534, 12.324], [9.315, 6.494, 11.248], [5.689, 4.797, 7.255], [3.76, 4.257, 13.884], [2.621, 10.382, 5.946], [6.006, 6.187, 8.027], [9.541, 4.578, 6.35], [8.461, 1.982, 6.855], [3.055, 7.32, 13.047], [5.822, 6.012, 9.643], [9.564, 7.527, 10.024], [9.264, 9.726, 7.129], [3.704, 0.351, 14.172], [2.426, 3.25, 13.751], [1.624, 3.633, 6.955], [2.26, 0.254, 11.352], [0.94, 9.872, 11.525], [5.227, 0.574, 5.694], [5.931, 5.783, 14.564], [0.638, 4.596, 6.091], [3.171, 1.81, 13.859], [5.017, 7.252, 7.306], [3.796, 8.634, 11.026], [5.521, 6.914, 15.679], [9.304, 4.631, 7.984], [4.519, 5.859, 5.157], [5.155, 7.275, 5.68], [0.322, 10.137, 7.174], [6.722, 9.95, 17.351], [1.384, 8.306, 11.507], [6.736, 7.377, 5.296], [0.133, 5.665, 11.553], [4.384, 8.617, 5.259], [4.37, 9.854, 7.805], [4.474, 10.411, 12.809], [10.015, 3.405, 10.505], [0.137, 4.056, 11.906], [8.979, 3.137, 5.833], [3.942, 6.779, 15.853], [10.008, 3.449, 8.868], [4.588, 0.128, 15.494], [8.548, 2.732, 15.324], [3.551, 2.968, 23.323], [2.195, 7.145, 14.887], [8.794, 1.557, 22.837], [3.553, 1.596, 24.797], [1.804, 4.086, 23.02], [3.075, 0.528, 20.536], [0.052, 2.972, 23.318], [3.75, 2.899, 21.226], [1.836, 2.191, 20.652], [0.211, 0.063, 15.438], [5.3, 1.558, 22.837], [3.549, 6.856, 24.768], [2.396, 9.847, 14.387], [0.323, 7.986, 21.16], [0.386, 0.421, 21.077], [1.806, 9.343, 23.009], [1.66, 6.19, 20.73], [0.547, 8.305, 14.279], [7.052, 4.416, 24.841], [6.368, 6.481, 17.084], [3.548, 4.414, 24.843], [0.055, 8.226, 23.289], [5.3, 5.564, 24.406], [8.8, 4.083, 23.026], [10.309, 3.762, 17.149], [3.557, 9.652, 24.827], [8.804, 0.302, 24.414], [10.173, 4.309, 15.169], [5.299, 4.084, 23.031], [0.054, 4.416, 24.836], [7.054, 8.223, 23.293], [10.33, 3.92, 19.112], [0.051, 6.856, 24.761], [5.297, 6.811, 22.815], [9.087, 10.477, 19.023], [5.159, 4.499, 20.93], [5.309, 9.341, 23.012], [1.804, 6.816, 22.81], [6.239, 3.154, 14.206], [6.495, 2.912, 16.676], [7.049, 1.598, 24.798], [0.056, 9.654, 24.827], [0.053, 1.597, 24.788], [8.44, 6.602, 20.683], [3.556, 8.224, 23.29], [7.049, 6.856, 24.769], [9.102, 1.258, 20.68], [10.165, 5.671, 20.157], [5.442, 1.715, 18.903], [6.552, 2.909, 20.985], [8.796, 6.812, 22.811], [7.058, 9.653, 24.832], [8.775, 6.117, 16.31], [1.688, 4.238, 19.949], [8.097, 7.433, 18.572], [1.803, 5.564, 24.399], [7.267, 0.436, 20.776], [7.049, 2.97, 23.324], [8.68, 2.6, 19.148], [7.345, 9.513, 19.264], [8.801, 5.564, 24.402], [10.386, 2.912, 21.208], [7.431, 8.272, 20.976], [5.306, 0.302, 24.416], [1.807, 1.56, 22.835], [6.688, 3.191, 18.7], [8.804, 9.341, 23.01], [1.807, 0.302, 24.413], [3.213, 8.264, 21.17], [1.674, 9.498, 20.654], [5.194, 0.982, 20.663], [3.617, 5.743, 20.901], [7.284, 9.277, 13.453], [7.526, 8.386, 12.336], [0.338, 10.384, 12.969], [8.028, 5.019, 18.438], [5.34, 4.59, 18.987], [2.176, 8.316, 17.966], [6.87, 5.589, 20.983], [1.348, 9.433, 18.643], [0.849, 2.024, 18.905], [3.645, 8.667, 17.918], [1.542, 7.989, 16.644], [6.939, 0.869, 15.206], [5.394, 9.603, 19.839], [8.818, 7.48, 12.497], [8.016, 5.554, 10.97], [6.382, 7.37, 11.929], [10.258, 10.07, 10.476], [2.785, 7.507, 11.537], [1.313, 3.17, 14.918], [7.891, 6.251, 17.51], [9.991, 1.253, 17.237], [7.058, 2.425, 15.345], [4.722, 7.439, 19.589], [2.1, 7.067, 18.941], [0.975, 5.717, 14.869], [0.802, 9.778, 14.325]]}, "structure_after_r2SCAN": {"cell_angstrom": [10.5, 10.5, 30.0], "elements": "Si O Si Si Si O O Si O O Si O O O O O Si O Si O O O O Si O Si Si O O O O Si O O O Si Si Si O O O Si Si Si Si O Si O O O O O O Si O O Si O O O O O O O O O Si O O Si O O Hf Hf O O O O Hf O Hf O O O O O O O Hf O O O O Hf Hf O O O Hf Hf O O Hf Hf O O O Hf O O O O O O O Hf Hf O Hf O O O O O O O O Hf O Hf O Hf Hf O O Hf O Hf O Hf O Hf Hf O O P O O O P O O O O O O O O O O O P O P Pr P Pr O O P", "tags": "00010100000110000111010101100011010000111011011010101100001101001110101121222121112211121121222212212221221122112221221111221112121121122122111111111111111111111111111111", "positions_angstrom": [[4.517, 4.554, 6.148], [3.075, 4.313, 6.842], [4.161, 9.939, 6.165], [5.599, 10.225, 15.844], [8.043, 7.101, 6.231], [4.358, 0.535, 10.187], [4.951, 3.144, 5.492], [3.866, 0.668, 8.646], [1.1, 3.578, 8.508], [8.564, 9.489, 8.597], [5.426, 1.963, 6.509], [2.312, 6.508, 10.592], [5.476, 5.004, 12.118], [9.339, 2.092, 8.236], [1.422, 2.11, 6.401], [8.844, 5.83, 5.634], [1.598, 0.598, 6.982], [5.489, 8.658, 15.408], [3.577, 10.268, 11.37], [7.643, 9.321, 11.037], [9.036, 8.365, 6.293], [9.498, 3.742, 13.17], [6.899, 2.22, 7.074], [5.082, 4.74, 13.67], [2.257, 0.732, 8.46], [6.257, 6.021, 11.128], [8.953, 9.166, 10.077], [7.51, 6.721, 7.728], [4.508, 1.939, 7.863], [8.569, 0.456, 6.34], [1.467, 3.648, 12.291], [9.108, 6.587, 11.344], [5.689, 4.797, 7.255], [3.507, 4.427, 13.841], [2.621, 10.382, 5.946], [6.006, 6.187, 8.027], [9.541, 4.578, 6.35], [8.461, 1.982, 6.855], [2.584, 7.338, 13.016], [5.704, 6.067, 9.618], [9.438, 7.628, 10.152], [9.264, 9.726, 7.129], [3.345, 0.469, 14.148], [2.262, 3.374, 13.683], [1.624, 3.633, 6.955], [2.079, 0.419, 11.343], [0.707, 10.132, 11.556], [5.227, 0.574, 5.694], [5.532, 6.012, 14.566], [0.638, 4.596, 6.091], [2.988, 1.939, 13.69], [5.017, 7.252, 7.306], [3.468, 8.68, 11.046], [4.961, 7.136, 15.628], [9.304, 4.631, 7.984], [4.519, 5.859, 5.157], [5.155, 7.275, 5.68], [0.322, 10.137, 7.174], [6.215, 10.276, 17.32], [1.054, 8.548, 11.585], [6.736, 7.377, 5.296], [-0.13, 5.714, 11.731], [4.384, 8.617, 5.259], [4.37, 9.854, 7.805], [4.161, 10.376, 12.875], [9.918, 3.465, 10.483], [-0.065, 4.085, 11.909], [8.979, 3.137, 5.833], [3.38, 7.027, 15.652], [10.008, 3.449, 8.868], [4.117, 0.329, 15.544], [8.133, 2.762, 15.326], [2.56, 3.281, 23.282], [1.577, 7.302, 14.813], [7.803, 1.87, 22.797], [2.562, 1.909, 24.757], [0.813, 4.399, 22.98], [2.133, 0.754, 20.522], [-0.939, 3.284, 23.278], [2.793, 3.121, 21.176], [0.881, 2.404, 20.632], [-0.191, 0.404, 15.442], [4.308, 1.87, 22.796], [2.558, 7.169, 24.728], [1.986, 10.07, 14.425], [-0.678, 8.265, 21.124], [-0.528, 0.663, 21.085], [0.815, 9.656, 22.968], [0.706, 6.37, 20.734], [0.063, 8.63, 14.257], [6.06, 4.73, 24.801], [5.615, 6.679, 17.103], [2.557, 4.727, 24.803], [-0.937, 8.539, 23.249], [4.308, 5.877, 24.366], [7.809, 4.396, 22.986], [9.664, 3.903, 17.082], [2.566, 9.965, 24.787], [7.813, 0.614, 24.374], [9.976, 4.151, 15.082], [4.308, 4.397, 22.99], [-0.938, 4.729, 24.795], [6.063, 8.536, 23.253], [9.412, 4.15, 19.028], [-0.94, 7.169, 24.72], [4.306, 7.124, 22.774], [8.281, 10.628, 19.127], [4.171, 4.632, 20.782], [4.318, 9.654, 22.971], [0.812, 7.129, 22.77], [5.952, 3.362, 14.128], [5.994, 3.0, 16.584], [6.058, 1.911, 24.758], [-0.936, 9.967, 24.787], [-0.938, 1.91, 24.748], [7.483, 6.811, 20.71], [2.564, 8.536, 23.25], [6.058, 7.169, 24.729], [8.196, 1.515, 20.679], [9.183, 5.808, 20.288], [4.518, 2.024, 18.857], [5.654, 3.183, 20.961], [7.804, 7.125, 22.771], [6.067, 9.966, 24.792], [8.116, 6.755, 16.522], [0.744, 4.435, 19.908], [7.122, 7.695, 18.755], [0.812, 5.877, 24.359], [6.346, 0.714, 20.755], [6.058, 3.283, 23.284], [7.789, 2.78, 19.059], [6.479, 9.774, 19.298], [7.81, 5.877, 24.361], [9.426, 3.164, 21.175], [6.36, 8.501, 21.024], [4.315, 0.615, 24.375], [0.816, 1.873, 22.795], [5.84, 3.416, 18.579], [7.813, 9.654, 22.969], [0.816, 0.615, 24.372], [2.23, 8.512, 21.153], [0.71, 9.718, 20.557], [4.256, 1.242, 20.601], [2.674, 5.938, 20.915], [7.008, 9.365, 13.467], [7.308, 8.499, 12.348], [0.064, 10.729, 12.957], [7.271, 5.271, 18.418], [4.488, 4.804, 18.876], [1.411, 8.322, 17.996], [5.806, 5.909, 20.909], [0.67, 9.599, 18.523], [-0.098, 2.195, 18.905], [2.904, 8.423, 18.124], [0.934, 8.058, 16.594], [6.46, 1.006, 15.07], [4.5, 9.935, 19.72], [8.561, 7.563, 12.57], [7.831, 5.641, 11.016], [6.173, 7.512, 11.857], [10.052, 10.287, 10.478], [2.369, 7.624, 11.518], [1.238, 3.315, 14.931], [7.12, 6.589, 17.581], [9.143, 1.27, 17.275], [6.634, 2.546, 15.271], [4.071, 7.685, 20.02], [0.914, 7.176, 18.936], [0.348, 5.848, 14.816], [0.4, 10.091, 14.342]]}, "notes_on_the_results": {"known_limit": "Where our DFT code holds a lanthanide's 4f shell in the core, it uses pslibrary's PAW files with an added f projector. That projector was set by agreement with VASP, so a repeat in VASP isn't wholly independent. "}, "run_times": ["melt and quench of 2 cells with the learned potential PET-MAD, 64 runs (170 atoms): 2,153 to 7,219 s each on 4 vCPUs (AMD EPYC, Intel Xeon).", "r²SCAN relaxation in our DFT code, 128 runs (170 atoms): 154 to 1,458 s each on 16 vCPUs (AMD EPYC, Intel Xeon).", "HSE06 single point in our DFT code, 4 runs (170 atoms): 589 to 889 s each on 16 vCPUs (AMD EPYC, Intel Xeon)."]}